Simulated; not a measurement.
{"material": "amorphous Ge₁₆In₁₂Se₇₂", "nominal_atomic_percent": {"Ge": 16.0, "In": 12.0, "Se": 72.0}, "how_its_cells_were_made": "A learned potential (a NEP) cooled 6 melts of about 100 atoms (starting temperature 1200 K) at 0.7 K/ps, under 0.3 GPa, and another, PET-MAD, annealed them. VASP, in r²SCAN+rVV10 without spin, then relaxed each glass's atoms and volume at 0 K. The melts were cooled under a load, which was chosen to bring six trial glasses near their measured densities. So fast a quench leaves more disorder than a real glass has, and the composition may really crystallise or unmix.", "cell": "Number 2 of 6. One cell's values scatter about the glass's.", "atoms_in_the_cell": {"Ge": 16, "In": 12, "Se": 72}, "structure": {"method": "A learned potential's quench, last relaxed in r²SCAN+rVV10 by our DFT code.", "cubic_cell_side_angstrom": 14.478, "positions_angstrom": {"Ge": [[4.42, 7.97, 13.78], [7.98, 4.31, 7.11], [0.68, 2.63, 6.27], [10.78, 11.6, 12.98], [6.42, 1.27, 13.07], [11.4, 6.1, 1.07], [1.15, 2.57, 13.72], [5.62, 6.92, 7.99], [9.15, 5.14, 3.71], [4.71, 9.34, 2.18], [12.78, 4.78, 4.26], [3.38, 8.54, 6.86], [5.84, 10.42, 8.75], [13.22, 11.2, 4.72], [0.01, 13.76, 6.92], [7.27, 13.55, 5.02]], "In": [[12.02, 5.05, 8.77], [2.5, 11.51, 10.23], [0.66, 3.49, 9.89], [0.68, 6.34, 7.27], [2.13, 10.97, 0.08], [13.33, 11.28, 9.34], [10.7, 5.47, 12.19], [9.76, 2.39, 10.4], [7.98, 4.39, 14.39], [5.84, 13.25, 10.68], [2.89, 14.46, 12.36], [7.29, 1.57, 2.49]], "Se": [[7.2, 4.23, 2.65], [11.79, 7.37, 13.62], [5.34, 3.27, 13.92], [9.8, 10.32, 10.08], [9.75, 7.08, 2.5], [7.25, 8.54, 8.57], [4.18, 10.78, 7.06], [11.71, 9.83, 5.91], [13.53, 2.61, 7.96], [7.19, 0.56, 7.1], [8.02, 11.4, 5.64], [2.39, 8.16, 12.54], [1.86, 0.61, 6.15], [13.7, 9.87, 2.8], [2.09, 4.72, 13.24], [1.33, 8.29, 5.76], [2.42, 4.29, 6.77], [12.13, 3.5, 11.07], [4.93, 7.12, 5.74], [13.04, 0.87, 0.99], [13.39, 6.1, 2.38], [14.42, 6.05, 9.73], [0.89, 9.71, 9.47], [11.26, 11.27, 7.71], [5.14, 13.36, 4.03], [12.8, 10.89, 11.99], [10.6, 4.02, 0.32], [4.86, 1.04, 3.13], [9.99, 3.4, 7.89], [3.97, 3.96, 12.09], [1.02, 8.67, 14.38], [7.78, 7.01, 14.19], [0.06, 3.19, 4.07], [2.92, 10.35, 3.43], [3.48, 13.96, 9.76], [13.17, 11.6, 1.28], [11.5, 8.75, 10.57], [6.91, 2.58, 5.8], [2.43, 12.32, 2.25], [8.41, 4.26, 11.69], [6.81, 1.33, 10.77], [6.49, 4.91, 8.84], [10.28, 6.77, 9.75], [4.89, 10.53, 10.94], [12.68, 6.13, 6.23], [1.39, 12.34, 12.53], [13.63, 3.07, 0.39], [12.57, 13.33, 3.85], [0.68, 1.54, 11.62], [10.64, 14.0, 12.73], [10.81, 3.47, 4.04], [4.84, 10.32, 14.46], [6.88, 8.9, 3.09], [2.55, 1.04, 0.26], [4.22, 7.09, 1.51], [8.28, 1.49, 0.02], [3.51, 7.45, 9.0], [9.67, 0.11, 7.27], [7.33, 12.25, 8.77], [8.94, 0.03, 3.7], [6.2, 7.19, 12.46], [3.06, 3.44, 8.87], [12.46, 0.06, 5.89], [10.86, 11.19, 0.85], [8.78, 10.57, 12.26], [8.2, 10.78, 3.34], [12.88, 14.09, 13.52], [5.4, 13.63, 13.34], [0.57, 11.59, 6.19], [10.08, 14.38, 9.55], [14.24, 13.75, 9.24], [8.44, 6.18, 5.73]]}}, "density": {"method": "The volume that VASP's r²SCAN+rVV10 gave after the learned potential's quench.", "known_error": "It was about 4% under the measured density in 32 chalcogenide glasses and films.", "g_per_cm3": 4.5}, "thermal_conductivity": {"method": "Calculated by the harmonic theory of Allen and Feldman, in r²SCAN+rVV10 without spin, by our plane-wave PAW DFT code. That relaxed the cell's atoms again at its volume, to 0.003 eV/Å, and found its force constants by perturbation theory, at 300 eV and Γ. They were interpolated to 4×4×4 wavevectors, with the long-ranged forces of the Born charges. A mode's diffusivity sums its couplings to the others by the heat flux, and we gave that sum's delta function a Gaussian's standard deviation of 0.39 meV, which is four spacings of the lower half of the modes. The modes have Bose–Einstein statistics, and the structure is frozen at every temperature. Anharmonicity, the long free paths of sound waves, any electrons' heat and a film's interfaces are left out.", "known_error": "It usually reads low, and it failed its check on changes. For about 35 chalcogenide glasses and films at room temperature, it gave a median of about 0.75 of the measured value, and 0.6 to 1.15 for eight in ten. Most bulk selenides read about 0.7, as did Ge₂Sb₂Te₅, the best-measured film, while one laboratory's films and two Te-rich glasses mostly read high. It followed the changes among bulk Ge–Ga–Se glasses, but among like tellurides it did worse than assuming none. Other temperatures are unchecked, and many such glasses soften or crystallise below 600 K.", "at_300_k_w_per_m_k": 0.135, "along_x_y_and_z_at_300_k_w_per_m_k": [0.115, 0.134, 0.155], "by_temperature_w_per_m_k": {"100 K": 0.121, "150 K": 0.129, "200 K": 0.132, "250 K": 0.134, "300 K": 0.135, "400 K": 0.136, "500 K": 0.136, "600 K": 0.136}}, "dielectric_response": {"method": "Perturbation theory in r²SCAN+rVV10 by our DFT code, on one shifted k-point, with the ions' part from the harmonic modes at Γ. One soft mode can dominate that part in a cell.", "known_error": "These weren't checked against measurements, and defect levels in a quenched cell's gap can inflate them. In 99 chalcogenide cells the electronic constant was a median 6% above that of a method in VASP, and the static one 9%.", "electronic_dielectric_constant": 6.7, "static_dielectric_constant": 11.2, "mean_born_charges_e": {"Ge": 2.42, "In": 2.87, "Se": -1.02}}, "run_times": ["r²SCAN+rVV10 relaxation, perturbation theory with a field and Allen–Feldman sums in our DFT code (100 atoms): 1,101 s on 16 vCPUs (AMD EPYC)."]}